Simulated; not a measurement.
{"formula": "NaFe(SO4)2", "space_group": "C2/m", "property": "dielectric response", "method": {"name": "r²SCAN+U (U = 2.5 eV on Fe) finite displacements for the vibrations and the Born charges, by forces and Berry phases, and HSE06 perturbation theory for the electronic permittivity, at 0 K, in its magnetic order and averaged over that order's domains", "program": "dft", "known_error": "In our tests of this method on magnetic insulators in which HSE06 gave a value, most of them with a U, the electronic permittivity was typically 5% from the measured one (12 crystals, whose mean errors reached 10%), and the static one typically 7% (15, many measured at room temperature, whose mean errors reached 21%)."}, "notes": ["Perturbation theory here doesn't take r²SCAN with spin, so the electronic permittivity is HSE06's, on the same structure.", "The indices and the reflectance, at normal incidence, hold well below the gap and above the vibrations, and the polarisability is by Clausius and Mossotti's relation. A single permittivity is a mean over directions, and the single index and the reflectance follow from the mean electronic permittivity. The principal indices are listed lowest first, and the birefringence is their spread.", "Tensors have x along a and y in the plane of a and b, and a Born tensor is that of the atom at its site's listed position, with a row for each direction of the field. An element's sites are numbered in the structure's order.", "The listed frequencies are harmonic, at Γ and transverse, with each degenerate set given once. Stability away from Γ wasn't calculated.", "The remaining notes are on the crystal's structure and ground state.", "In our tests on oxides, the gap in r²SCAN with a U missed measured ones by 0.5 eV on average, and was about as often too wide as too narrow.", "r²SCAN+U can choose the wrong magnetic order, or give one to a crystal that really has none."], "values": {"static_permittivity": 8.84, "electronic_permittivity": 2.84, "ionic_permittivity": 6.0, "refractive_index": 1.69, "principal_refractive_indices": [1.612, 1.713, 1.73], "birefringence": 0.118, "reflectance_below_the_gap": 0.065, "electronic_polarisability_Å3_per_formula_unit": 13.4, "static_permittivity_tensor": [[8.15, 0, 0.06], [0, 12.8, 0], [0.06, 0, 5.62]], "electronic_permittivity_tensor": [[2.94, 0, 0], [0, 2.99, 0], [0, 0, 2.6]], "born_charges_e": [{"site": "Na", "mean": 1.22, "tensor": [[1.11, 0, 0.1], [0, 1.09, 0], [-0.13, 0, 1.45]]}, {"site": "Fe", "mean": 3.88, "tensor": [[4.41, 0, -0.85], [0, 4.44, 0], [0.57, 0, 2.78]]}, {"site": "S", "mean": 4.15, "tensor": [[4.33, 0, 1.0], [0, 4.69, 0], [-0.54, 0, 3.44]]}, {"site": "O1", "mean": -1.74, "tensor": [[-2.83, 0, -1.28], [0, -0.99, 0], [-0.73, 0, -1.39]]}, {"site": "O2", "mean": -1.37, "tensor": [[-1.27, 0, 0.23], [0, -1.04, 0], [0.56, 0, -1.79]]}, {"site": "O3", "mean": -1.8, "tensor": [[-1.49, -0.94, 0.21], [-0.94, -2.71, 0.63], [0.24, 0.44, -1.19]]}], "infrared_active_frequencies_cm-1": [78, 121, 139, 154, 195, 211, 247, 248, 369, 439, 466, 576, 600, 664, 993, 994, 1045, 1238], "permittivity_that_each_adds": [0.95, 0.01, 0.01, 0.55, 0.73, 0.27, 1.15, 1.12, 0.2, 0.04, 0.07, 0.08, 0.01, 0.05, 0.1, 0.35, 0.22, 0.1], "other_optical_frequencies_cm-1": [99, 136, 166, 185, 249, 312, 437, 476, 587, 593, 664, 987, 1002, 1053, 1302], "highest_polar_longitudinal_frequency_cm-1": 1313}, "structure": {"cell": {"a": 8.019, "b": 5.2, "c": 7.09, "beta": 91.52}, "sites": [["Na", "2a", 0, 0, 0], ["Fe", "2c", 0, 0, 0.5], ["S", "4i", 0.3601, 0, 0.723], ["O", "4i", 0.2406, 0, 0.5599], ["O", "4i", 0.2824, 0, 0.9036], ["O", "8j", 0.0313, 0.2672, 0.2947]], "relaxed_in": "r²SCAN+U (U = 2.5 eV on Fe)", "starting_structure": "a calculated one from the Materials Project"}, "ground_state": {"method": "r²SCAN+U", "program": "dft", "energy_above_hull_meV_per_atom": 0, "magnetic_order": "antiferromagnetic"}, "notes_on_the_results": {"notes": ["Of the 6.00 that the ions add to the mean permittivity, 1.15 comes from the vibration at 247 cm⁻¹ (kinetic energy 58% O and 42% Fe), 1.12 from that at 248 cm⁻¹ (70% Fe and 21% O) and 0.95 from that at 78 cm⁻¹ (57% Na and 41% O). The polar vibrations' mean frequency, weighted by what each adds and taken over inverse squares, is 156 cm⁻¹.", "The lowest optical vibration's kinetic energy is 57% Na and 41% O, and the highest one's 57% O and 43% S.", "The structure's symmetry forbids piezoelectricity.", "For comparison, the crystal was relaxed again and calculated wholly in PBEsol, with a U of 3.5 eV on Fe. Its volume there is 2.1% larger. Its gap on the k-mesh is then 1.89 eV. That gives a mean electronic permittivity of 3.35 and a static one of 10.5, with the lowest vibration at 70 cm⁻¹. That relaxation, and any run in PBEsol with phonons or Berry phases, count in this record's times, but not in its values."]}, "run_times": {"this_property": ["r²SCAN+U finite-difference Γ-point phonons with their ground state (24 atoms, 60 k-points, spin-polarised): 6.6 min on 16 vCPUs (Intel Xeon).", "r²SCAN+U single point with Berry-phase polarisation, 37 runs (24 atoms, 96 k-points, spin-polarised): 14 to 38 s each on 16 vCPUs, summing to 17 min.", "HSE06 single point (24 atoms, 16 k-points, spin-polarised): 20 s on 16 vCPUs (AMD EPYC).", "HSE06 DFPT permittivity and Born charges with their ground state (24 atoms, 16 k-points, further k-points of its own for the field's response, spin-polarised): 3.2 min on 32 vCPUs (Intel Xeon).", "PBEsol+U single point (24 atoms, 32 k-points, spin-polarised): 23 s on 4 vCPUs (Intel Xeon).", "PBEsol+U single point (24 atoms, 144 k-points, spin-polarised): 16 s on 16 vCPUs (AMD EPYC).", "PBEsol+U relaxation (24 atoms, 32 k-points, spin-polarised, 7 steps): 19 s on 16 vCPUs (AMD EPYC).", "PBEsol+U single point with band energies, 3 runs (24 atoms, 144 k-points, spin-polarised): from 17 s (bands at 30 k-points) to 32 s (bands at 133 k-points) on 16 vCPUs (AMD EPYC), summing to 73 s.", "PBEsol+U DFPT Γ-point phonons, permittivity and Born charges with their ground state (24 atoms, 60 k-points, further k-points of its own for the field's response, spin-polarised): 2.3 min on 16 vCPUs (Intel Xeon).", "Together these used 9.2 vCPU-hours."]}}